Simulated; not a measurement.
{"formula": "Cs2NiP2", "space_group": "Cmcm", "property": "relaxed structure and formation energy", "method": {"name": "r²SCAN+rVV10", "program": "dft"}, "notes": ["A learned potential took the relaxation's first steps, and DFT finished it. No distortion of lower symmetry was looked for, except any that an order of spins or orbitals brings, so the crystal may be unstable against one.", "The hull is built from a list of measured and predicted phases of these elements, in the same method. Most of those were relaxed by a learned potential and then loosely by DFT, which in a few left the potential's cell as it was.", "In our tests the cohesive energies of 22 transition metals missed by 0.4 eV per atom on average, and a compound carries its elements' errors in proportion.", "A label such as Cs1 counts that element's sites, in the structure's order.", "The formation energy is relative to bcc Cs, ferromagnetic fcc Ni and black P (measured enthalpies usually start from red P or else from white P, which lies higher).", "Our list of phases has no other structure of this formula, so none was compared."], "caution": "Some of these results are doubtful; see the notes after them.", "values": {"formation_energy_eV_per_atom": -0.608, "energy_above_hull_meV_per_atom": 0, "cohesive_energy_eV_per_atom": 3.32, "band_gap_eV": 0.64, "gap_is_direct": false, "least_direct_gap_eV": 0.81, "density_g_per_cm3": 4.41, "volume_Å3_per_atom": 29.12, "magnetic_order": "none", "dimensions_of_bonding": 3, "is_polar": false, "nearest_neighbours_Å": {"P–P": 2.17, "Ni–P": 2.23, "Cs–Ni": 3.4, "Cs–P": 3.51}, "neighbours": {"Cs1": "2 Ni at 3.40 Å, 6 P (4 at 3.60 and 2 at 3.69 Å) and 4 Cs (2 at 3.87 and 2 at 4.06 Å)", "Cs2": "6 P (2 at 3.51 and 4 at 3.77 Å), 6 Cs (2 at 3.87, 2 at 3.94 and 2 at 4.06 Å) and 4 Ni at 3.97 Å", "Ni": "4 P at 2.23 Å, 2 Ni at 2.93 Å and 2 Cs at 3.40 Å", "P": "1 P at 2.17 Å, 2 Ni at 2.23 Å and 6 Cs at 3.51 to 3.77 Å"}, "lowest_mixture_of_other_formulas": [{"formula": "Cs3P2", "space_group": "C2/c", "share_of_atoms": 0.5, "formation_energy_eV_per_atom": -0.523, "structure_is_by_analogy": true}, {"formula": "CsNi2P2", "space_group": "C2/m", "share_of_atoms": 0.5, "formation_energy_eV_per_atom": -0.615, "structure_is_from": "Alexandria"}], "energy_above_that_mixture_meV_per_atom": -39}, "structure": {"cell": {"a": 6.905, "b": 14.37, "c": 5.87}, "sites": [["Cs", "4c", 0, 0.2131, 0.25], ["Cs", "4c", 0, 0.5914, 0.25], ["Ni", "4a", 0, 0, 0], ["P", "8g", 0.1573, 0.9105, 0.25]], "relaxed_in": "r²SCAN+rVV10", "before_relaxation": {"source": "a calculated one, made by putting other elements into a structure from the Materials Project or the Crystallography Open Database and relaxing it with the learned potential PET-OMat", "space_group": "Cmcm", "cell": {"a": 7.062, "b": 14.823, "c": 5.909}, "sites": [["Cs", "4c", 0, 0.2131, 0.25], ["Cs", "4c", 0, 0.5853, 0.25], ["Ni", "4a", 0, 0, 0], ["P", "8g", 0.1545, 0.9112, 0.25]]}}, "notes_on_the_results": {"notes": ["With a gap as narrow as this crystal's, r²SCAN+rVV10 can put the wrong valley lowest, as it does in Ge.", "Through its 4 P, Ni shares edges with 2 Ni. That count leaves out Cs.", "The relaxed crystal is itself among the listed phases, one built by analogy with a form of Cs₂PdP₂.", "No moments survive from a start with parallel spins.", "The band gap is indirect, from Γ to a point near k = (0.38, 1, 0.29). The least direct gap lies at Γ. Here k is in the reciprocal axes of the conventional cell.", "At its size, the gap in r²SCAN+rVV10 is typically 20 to 40% too narrow, by our tests, and can be under half the real one."], "on_the_method": {"known_error": "On compounds with a large volume per atom in our tests, it missed measured formation enthalpies by 0.06 eV per atom and volumes by 1.7% on average. Its competing phases and elements may have used any of our builds. Put on one zero, their energies agreed within 0.13 meV per atom in nine of ten, but about one magnetic run in fifty ended in another state."}}, "run_times": {"relaxation_and_ground_state": ["r²SCAN+rVV10 single point, 2 runs (10 atoms): 12 s (36 k-points, spin-polarised) and 18 s (128 k-points) on 4 vCPUs (Intel Xeon).", "r²SCAN+rVV10 relaxation (10 atoms, 75 k-points, 6 steps): 9 s on 16 vCPUs (Intel Xeon).", "r²SCAN+rVV10 single point with band energies (10 atoms, 96 k-points, bands at 97 k-points): 9 s on 16 vCPUs (Intel Xeon).", "r²SCAN+rVV10 single point with band energies (10 atoms, 96 k-points, bands at 14 k-points): 24 s on 4 vCPUs (Intel Xeon).", "Together these used 8.4 vCPU-minutes."]}}